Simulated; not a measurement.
{"material": "P2₁2₁2 Pd₇Se₄(010) on P6₃/mmc Ru(0001)", "family": "joints between two conductors", "design": {"substrate": "Ru", "film": "Pd7Se4", "fit": 1}, "method": "One abrupt interface between two stoichiometric slabs in vacuum, at 0 K, with the film strained to the substrate. Each crystal was relaxed beforehand in r²SCAN+rVV10 in VASP. The learned potential PET-MAD ranked its faces and endings, and with D3 chose the arrangement, and but for a ferromagnet set the film's thinning and inner displacements and each slab's far face, which DFT holds as they are. r²SCAN+rVV10 in our DFT code (PAW, 480 eV, dipole correction) relaxed up to 6 Å on each side of the interface, and the same atoms of each slab alone, for up to three pairs of endings. The values are those of the pair with the highest work of separation less what its two cuts cost in the potential.", "check_against_measurements": {"summary": "The works were compared with published values for 30 pairs. The 6 pairs of solid elements, whose values rest on estimated surface energies, were 0.27 J/m² off (root mean square), but the 24 of a metal on a carbide, nitride or boride, mostly measured as liquid drops and then raised by 28% (the median by which the solid metals' calculated surface energies exceed their liquids' measured surface tensions), were 1.3 J/m² too high on average, and their differences hardly beat predicting none (1.15 against 1.26 J/m²). The work functions of 41 faces, nearly all of elements, were 0.31 eV off, and 0.11 eV too low on average. Works between other compounds, and the distance, are unchecked. About a fifth of the library was added after this comparison: most of its magnets, ordered alloys and semimetals, every crystal of over 24 atoms, and those with Pr, Nd or a noble gas.", "properties": {"work of separation": {"bar": "missed, with an error in a change of 1.18 J/m², against a bar of 0.45 and 1.44 for predicting no change", "least_change_taken_as_resolved": "1.45 J/m²"}, "contact potential": {"bar": "missed, with an error in a change of 0.41 eV, against a bar of 0.30 and 0.82 for predicting no change", "least_change_taken_as_resolved": "0.45 eV"}}}, "known_limit": "Where a line on other endings gives only their values, their warnings weren't printed. Such an ending may have a field, charge in its bands, next to no gap or rearranged atoms, as about half of those in a test of junctions did.", "warnings": ["Nothing tests whether the two crystals would react, or whether this interface could be grown. Other faces, endings or oxygen contents can give very different values."], "caution": "Some of these results are doubtful; see the notes after them.", "substrate": {"formula": "Ru", "space_group": "P6_3/mmc", "lattice_lengths_A": [2.699, 2.699, 4.267], "face": "(0001)", "cells_in_the_ending": 1, "outer_planes_before_relaxing": "Ru, Ru at 2.1 Å", "bare_work_function_eV": 5.11}, "film": {"formula": "Pd7Se4", "space_group": "P2_12_12", "lattice_lengths_A": [6.988, 10.298, 5.315], "face": "(010)", "cells_in_the_ending": 1, "outer_planes_before_relaxing": "Pd, Pd at 0.5 Å, PdSe₂ at 1.4 Å, Pd at 2.2 Å", "bare_work_function_eV": 5.16}, "fit": "2 cells of Pd₇Se₄(010) on 12 of Ru(0001), with [001] along [11-20], in 75.7 Å² and 138 atoms; the film is strained by +1.6% and +0.4% in the plane and −1.4% along its normal", "values": {"work_of_separation_J_per_m2": 3.0, "shortest_distance_across_A": 2.41, "contact_potential_eV": 0.05}, "standard_errors": {"work_of_separation_J_per_m2": 0.03, "contact_potential_eV": 0.03, "shortest_distance_across_A": 0.02}, "definitions": {"work_of_separation_J_per_m2": "The energy to part the interface into two relaxed slabs, with the film still strained.", "shortest_distance_across_A": "The shortest distance between an atom of the substrate and one of the film.", "contact_potential_eV": "The film's work function less the substrate's, on the bare faces that join.", "standard_errors": "Rough allowances for tied endings, a field in a slab or charge in r²SCAN's bands. They aren't statistical, and leave out the method's own error."}, "search": ["the learned potential PET-MAD, with D3's dispersion, relaxed 32 placings of 2 pairs of endings, and has a work of separation of 3.08 J/m² for this one", "Ru ends, before relaxing and in one cell of its face, in Ru, Ru at 2.1 Å", "Pd₇Se₄ ends, before relaxing and in one cell of its face, in Pd, Pd at 0.5 Å, PdSe₂ at 1.4 Å, Pd at 2.2 Å"], "other_endings": ["in the same DFT with Pd₇Se₄ ending in PdSe, PdSe at 0.6 Å, Pd at 1.5 Å, Pd at 2.0 Å, which ranks 0.05 J/m² behind: contact potential +0.11 eV and work of separation 2.95 J/m²", "another pair of endings ties with the first, in this ranking or in the potential's alone, so its values could have come first"], "bonding": "shortest distance across 2.41 Å (Se–Ru, the film's atom first); contacts within 1.17 times their covalent radii and 0.7 Å of both atoms' shortest: Se–Ru 15.8 per nm² at 2.41–3.09 Å, Pd–Ru 27.7 per nm² at 2.66–3.19 Å", "structure": {"cell_A": [[-5.398, 0.0, 0.0], [0.0, -14.025, 0.0], [0.0, 0.0, 40.32]], "symbols": "Ru Ru Ru Ru Ru Ru Ru Ru Ru Ru Ru Ru Ru Ru Ru Ru Ru Ru Ru Ru Ru Ru Ru Ru Ru Ru Ru Ru Ru Ru Ru Ru Ru Ru Ru Ru Ru Ru Ru Ru Ru Ru Ru Ru Ru Ru Ru Ru Ru Ru Ru Ru Ru Ru Ru Ru Ru Ru Ru Ru Ru Ru Ru Ru Ru Ru Ru Ru Ru Ru Ru Ru Se Pd Pd Se Pd Pd Pd Se Se Pd Pd Se Pd Pd Se Pd Pd Pd Se Se Pd Pd Se Pd Pd Se Pd Pd Pd Se Se Pd Pd Se Pd Pd Se Pd Pd Pd Se Se Pd Pd Se Pd Pd Se Pd Pd Pd Se Se Pd Pd Se Pd Pd Se Pd Pd Pd Se Se Pd Pd", "substrate_atoms": 72, "positions_from_the_learned_potential_A": [[-4.05, -10.13, 7.18], [-2.7, -10.91, 9.24], [-4.05, -10.13, 11.39], [-2.7, -10.91, 13.5], [-4.04, -10.13, 15.65], [-2.7, -10.9, 17.76], [-1.35, -10.13, 7.18], [-5.4, -10.91, 9.24], [-1.35, -10.13, 11.39], [-5.4, -10.91, 13.5], [-1.35, -10.13, 15.64], [-0.02, -10.93, 17.69], [-2.7, -7.79, 7.18], [-1.35, -8.57, 9.24], [-2.7, -7.79, 11.39], [-1.34, -8.57, 13.51], [-2.68, -7.81, 15.67], [-1.24, -8.62, 17.76], [-4.05, -5.46, 7.18], [-2.7, -6.23, 9.24], [-4.05, -5.46, 11.39], [-2.7, -6.24, 13.52], [-4.05, -5.47, 15.66], [-2.64, -6.24, 17.76], [-5.4, -7.79, 7.18], [-4.05, -8.57, 9.24], [-0.0, -7.79, 11.39], [-4.04, -8.57, 13.51], [-5.38, -7.78, 15.65], [-4.05, -8.61, 17.75], [-1.35, -5.46, 7.18], [-5.4, -6.23, 9.24], [-1.35, -5.46, 11.39], [-5.4, -6.23, 13.51], [-1.34, -5.45, 15.65], [-0.04, -6.23, 17.78], [-2.7, -3.12, 7.18], [-1.35, -3.9, 9.24], [-2.7, -3.12, 11.39], [-1.35, -3.9, 13.49], [-2.68, -3.11, 15.63], [-1.36, -3.9, 17.75], [-4.05, -0.78, 7.18], [-2.7, -1.56, 9.24], [-4.05, -0.78, 11.39], [-2.7, -1.56, 13.5], [-4.06, -0.78, 15.63], [-2.74, -1.57, 17.75], [-5.4, -3.12, 7.18], [-4.05, -3.9, 9.24], [-0.0, -3.12, 11.39], [-4.05, -3.9, 13.51], [-0.03, -3.12, 15.63], [-4.05, -3.81, 17.68], [-1.35, -0.78, 7.18], [-5.4, -1.56, 9.24], [-1.35, -0.78, 11.39], [-0.0, -1.56, 13.5], [-1.36, -0.8, 15.63], [-5.39, -1.59, 17.73], [-2.7, -12.47, 7.18], [-1.35, -13.25, 9.24], [-2.7, -12.47, 11.39], [-1.36, -13.25, 13.5], [-2.73, -12.46, 15.65], [-1.37, -13.25, 17.64], [-5.4, -12.47, 7.18], [-4.05, -13.25, 9.24], [-0.0, -12.47, 11.39], [-4.05, -13.25, 13.49], [-5.4, -12.47, 15.62], [-4.11, -13.25, 17.77], [-1.21, -5.7, 33.14], [-2.84, -3.9, 32.82], [-2.83, -7.35, 32.44], [-4.51, -2.15, 32.57], [-4.76, -5.42, 31.6], [-0.87, -3.14, 31.14], [-4.56, -8.0, 30.28], [-1.86, -8.01, 30.29], [-2.85, -4.48, 30.32], [-0.96, -5.81, 29.42], [-4.65, -3.56, 28.96], [-4.54, -6.77, 28.07], [-2.83, -1.57, 28.0], [-2.83, -5.08, 27.53], [-1.12, -3.26, 27.46], [-0.99, -7.09, 26.57], [-4.71, -2.3, 26.08], [-1.09, -4.48, 25.23], [-3.76, -4.48, 25.23], [-2.81, -7.99, 25.23], [-4.71, -6.66, 24.38], [-0.92, -1.91, 23.94], [-1.27, -5.74, 23.03], [-2.74, -3.78, 22.89], [-2.88, -7.54, 22.42], [-4.52, -2.22, 22.3], [-4.6, -5.46, 21.84], [-2.76, -3.05, 20.15], [-5.25, -7.7, 20.16], [-2.54, -7.98, 19.68], [-4.06, -5.28, 19.54], [-1.64, -5.58, 20.37], [-0.09, -3.22, 20.13], [-1.21, -12.71, 33.14], [-2.84, -10.92, 32.82], [-2.83, -0.34, 32.44], [-4.51, -9.16, 32.57], [-4.76, -12.44, 31.6], [-0.87, -10.15, 31.14], [-4.56, -0.99, 30.28], [-1.86, -1.0, 30.29], [-2.85, -11.49, 30.32], [-0.96, -12.83, 29.42], [-4.65, -10.58, 28.96], [-4.54, -13.78, 28.07], [-2.83, -8.58, 28.0], [-2.83, -12.09, 27.53], [-1.12, -10.27, 27.46], [-0.99, -0.08, 26.57], [-4.71, -9.32, 26.08], [-1.09, -11.5, 25.23], [-3.76, -11.49, 25.23], [-2.81, -0.98, 25.23], [-4.71, -13.67, 24.38], [-0.98, -8.88, 23.94], [-1.16, -12.67, 22.97], [-2.78, -10.71, 23.04], [-2.73, -0.53, 22.54], [-4.67, -9.26, 22.3], [-4.34, -12.49, 21.91], [-1.47, -9.85, 20.86], [-4.26, -0.66, 20.15], [-1.35, -0.98, 19.72], [-3.08, -12.37, 19.78], [-0.68, -12.32, 19.99], [-4.17, -10.23, 20.04]], "relaxed_positions_A": [[-4.05, -10.13, 7.18], [-2.7, -10.91, 9.24], [-4.05, -10.13, 11.39], [-2.69, -10.91, 13.53], [-4.03, -10.13, 15.63], [-2.67, -10.91, 17.7], [-1.35, -10.13, 7.18], [-5.4, -10.91, 9.24], [-1.35, -10.13, 11.39], [-5.39, -10.91, 13.52], [-1.33, -10.13, 15.65], [0.01, -10.9, 17.66], [-2.7, -7.79, 7.18], [-1.35, -8.57, 9.24], [-2.7, -7.79, 11.39], [-1.34, -8.56, 13.53], [-2.68, -7.8, 15.66], [-1.27, -8.59, 17.71], [-4.05, -5.46, 7.18], [-2.7, -6.23, 9.24], [-4.05, -5.46, 11.39], [-2.69, -6.22, 13.53], [-4.04, -5.45, 15.66], [-2.63, -6.23, 17.74], [-5.4, -7.79, 7.18], [-4.05, -8.57, 9.24], [-0.0, -7.79, 11.39], [-4.04, -8.56, 13.52], [-5.37, -7.78, 15.64], [-4.06, -8.62, 17.72], [-1.35, -5.46, 7.18], [-5.4, -6.23, 9.24], [-1.35, -5.46, 11.39], [-5.39, -6.22, 13.52], [-1.34, -5.45, 15.66], [-0.03, -6.23, 17.75], [-2.7, -3.12, 7.18], [-1.35, -3.9, 9.24], [-2.7, -3.12, 11.39], [-1.35, -3.9, 13.5], [-2.68, -3.11, 15.64], [-1.35, -3.9, 17.71], [-4.05, -0.78, 7.18], [-2.7, -1.56, 9.24], [-4.05, -0.78, 11.39], [-2.69, -1.55, 13.52], [-4.05, -0.78, 15.63], [-2.73, -1.57, 17.72], [-5.4, -3.12, 7.18], [-4.05, -3.9, 9.24], [-0.0, -3.12, 11.39], [-4.04, -3.89, 13.53], [-0.01, -3.12, 15.64], [-4.04, -3.81, 17.68], [-1.35, -0.78, 7.18], [-5.4, -1.56, 9.24], [-1.35, -0.78, 11.39], [0.0, -1.55, 13.52], [-1.35, -0.79, 15.65], [-5.37, -1.57, 17.72], [-2.7, -12.47, 7.18], [-1.35, -13.25, 9.24], [-2.7, -12.47, 11.39], [-1.35, -13.24, 13.53], [-2.69, -12.47, 15.66], [-1.32, -13.22, 17.72], [-5.4, -12.47, 7.18], [-4.05, -13.25, 9.24], [-0.0, -12.47, 11.39], [-4.04, -13.24, 13.52], [-5.39, -12.47, 15.64], [-4.04, -13.22, 17.72], [-1.47, -5.71, 33.24], [-3.1, -3.92, 32.93], [-3.09, -7.37, 32.55], [-4.76, -2.16, 32.68], [-5.02, -5.43, 31.71], [-1.13, -3.15, 31.25], [-4.81, -8.02, 30.39], [-2.11, -8.03, 30.4], [-3.11, -4.49, 30.43], [-1.22, -5.82, 29.53], [-4.91, -3.57, 29.07], [-4.79, -6.78, 28.18], [-3.09, -1.58, 28.11], [-3.09, -5.09, 27.64], [-1.38, -3.27, 27.57], [-1.24, -7.11, 26.68], [-4.97, -2.31, 26.19], [-1.35, -4.49, 25.34], [-4.02, -4.49, 25.34], [-3.07, -8.0, 25.34], [-4.96, -6.67, 24.49], [-1.18, -1.91, 23.99], [-1.4, -5.64, 23.11], [-2.94, -3.77, 22.9], [-3.03, -7.4, 22.62], [-4.75, -2.24, 22.37], [-4.78, -5.47, 21.83], [-2.73, -3.07, 20.09], [-5.33, -7.71, 20.07], [-2.55, -8.06, 19.69], [-4.04, -5.28, 19.59], [-1.71, -5.61, 20.38], [-0.07, -3.2, 20.09], [-1.47, -12.72, 33.24], [-3.1, -10.93, 32.93], [-3.09, -0.35, 32.55], [-4.76, -9.17, 32.68], [-5.02, -12.45, 31.71], [-1.13, -10.17, 31.25], [-4.81, -1.0, 30.39], [-2.11, -1.01, 30.4], [-3.11, -11.5, 30.43], [-1.22, -12.84, 29.53], [-4.91, -10.59, 29.07], [-4.79, -13.79, 28.18], [-3.09, -8.59, 28.11], [-3.09, -12.1, 27.64], [-1.38, -10.28, 27.57], [-1.24, -0.09, 26.68], [-4.97, -9.33, 26.19], [-1.35, -11.51, 25.34], [-4.02, -11.51, 25.34], [-3.07, -0.99, 25.34], [-4.96, -13.68, 24.49], [-1.22, -8.91, 24.07], [-1.42, -12.71, 23.12], [-3.07, -10.84, 23.09], [-3.06, -0.49, 22.66], [-4.76, -9.16, 22.49], [-4.78, -12.54, 21.82], [-1.56, -9.53, 21.35], [-4.18, -0.74, 20.12], [-1.35, -0.89, 19.7], [-3.37, -12.4, 19.89], [-1.1, -11.69, 19.95], [-4.22, -10.17, 20.11]], "largest_force_eV_per_A": 0.046}, "notes_on_the_results": {"warnings": ["The interface has rearranged, moving an atom of Pd in Pd₇Se₄ by 1.8 Å. The work includes that, and another search could end elsewhere."]}, "run_times": ["structure search with the learned potential PET-MAD and D3 (138 atoms): 335 s on 16 vCPUs (AMD EPYC).", "r²SCAN+rVV10 relaxation of a slab in our DFT code, 5 runs (66 to 138 atoms): 77 to 1,557 s each on 16 vCPUs (AMD EPYC, Intel Xeon).", "r²SCAN+rVV10 single point of a slab in our DFT code, 5 runs (66 to 138 atoms): 18 to 334 s each on 16 vCPUs (AMD EPYC, Intel Xeon)."]}